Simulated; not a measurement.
{"material": "amorphous SiO₂/largely crystalline HfO₂ with an oxide layer of 50% B and 50% Lu", "family": "dipole layers between amorphous silica and largely crystalline hafnia", "design": {"dopant": "B", "codopant": "Lu", "share": 50}, "added_cations_1e14_per_cm2": {"B": 3.63, "Lu": 3.63}, "method": "Learned potentials made this structure. NEP89 quenched the two films, and PET-MAD relaxed them, and then, with every mass set to 25 u, melted the middle of the stack at 5000 K, held it at 3200 K for 4.5 ps, cooled it to 1400 K in 9 ps and then to 100 K, and relaxed it. r²SCAN at 500 eV (PAW, Γ point, dipole correction) then relaxed it for up to 12 steps, towards 0.12 eV/Å. Atoms tagged 0 stayed where the potentials put them, and those tagged 2 moved as one body. The undoped stacks' and crystalline oxides' values were calculated beforehand in the DFT code, with the same PAW files. A threshold shift is the vacuum step of a blank, which is the same stack with a layer of HfO₂, less this stack's.", "check_against_measurements": "This method missed its check: for six elements, differences between mean shifts were 0.32 V off, where 0.25 was allowed and predicting no change gives 0.44. That supports a large change's direction, and not its size. The other quantities are unchecked. No measured shift was compared for B. No measured shift was compared for Lu.", "limits": "There is no silicon channel, gate metal or fixed charge, and the layer was put at the interface by hand. The potentials have no explicit long-range electrostatics. PET-MAD's energies favour large dipoles more than r²SCAN's do, so it probably exaggerates differences between layers. The slab's free faces can set its gap. The melt's height is fixed by an assumed volume for each oxide, which the added thickness mostly repeats.", "note": "This is one small glass. Its step scatters from glass to glass by 0.6 to 1.2 V, depending on the layer, so only the mean of many is a prediction. A state's shares are as the DFT code divides it among the atoms, and another division would give other shares.", "zero_of_the_shifts": "The blank only adds HfO₂ to HfO₂, which should shift nothing, yet its vacuum step lies 0.26 ± 0.05 V from that of the stack with no layer, for an unknown cause. So the zero of these shifts is unsure by about that much, and those from the blank were mostly more negative than the measured ones. This layer's mean shift is negative from the blank and positive from the stack with no layer, so the calculation doesn't show which way it moves a threshold.", "threshold_shift_of_all_cells_V": {"mean": -0.141, "standard_error": 0.079, "cells": 125, "mean_from_the_stack_with_no_layer": 0.133}, "r2SCAN": {"vacuum_step_hafnia_less_silica_eV": -0.744, "slab_gap_eV": 4.432, "highest_filled_state_shares": {"O": 0.95, "Si": 0.0, "Hf": 0.04, "Lu": 0.01, "B": 0.0}, "lowest_empty_state_shares": {"O": 0.57, "Si": 0.13, "Hf": 0.22, "Lu": 0.06, "B": 0.01}, "threshold_shift_V": -1.047, "largest_force_left_eV_per_angstrom": 0.385, "dopants": {"B": {"effective_coordination_number": 2.96, "oxygen_bond_angstrom": 1.372, "share_of_its_oxygens_on_Si": 0.42, "share_of_its_oxygens_on_Hf": 0.5}, "Lu": {"effective_coordination_number": 5.16, "oxygen_bond_angstrom": 2.211, "share_of_its_oxygens_on_Si": 0.44, "share_of_its_oxygens_on_Hf": 0.56}}, "Si_O_Si_bridges": 43, "oxygens_on_one_Si": 10, "O_O_bonds": 0}, "structure_from_the_learned_potentials": {"cell_angstrom": [10.5, 10.5, 29.0], "elements": "O O Si O Si O Si O O O O Si O Si O O Si O O O O O O Si O O O O Si O O O Si Si Si O O Si O O Si O Si O O Si Si O O Si O Si Si O Si Si O O O O O O O O O O O Si O O Si Si Hf O O Hf O Hf Hf O O O O O O Hf O Hf O O O O O Hf Hf O Hf Hf O O Hf Hf O O Hf Hf Hf O O Hf O Hf O O O O O O Hf Hf O O O Hf O Hf O O O O O O O O O O O O Hf O O O Hf Hf Lu B B O O O O B Lu Lu O O O O O O Lu B O O", "tags": "11100011000100101010111111001111011110100100110001010000101110011011010122222211221222221121222212211121121121211122221212121121112111112112112111111111111111111111", "positions_angstrom": [[7.223, 2.621, 10.535], [3.367, 5.543, 10.01], [2.274, 6.414, 10.804], [10.055, 2.446, 9.088], [4.059, 4.326, 6.138], [10.076, 6.903, 7.93], [5.966, 8.118, 12.961], [0.679, 4.024, 13.922], [9.13, 8.247, 6.052], [6.52, 6.773, 7.893], [8.006, 0.011, 5.984], [4.23, 8.599, 10.744], [5.602, 4.932, 6.073], [1.937, 6.441, 5.831], [3.19, 7.567, 11.437], [5.473, 0.71, 6.721], [7.212, 5.456, 12.064], [7.048, 4.171, 8.125], [8.556, 6.426, 12.025], [9.766, 10.467, 7.837], [9.265, 0.427, 10.324], [5.487, 7.974, 9.939], [3.458, 9.585, 9.722], [3.1, 0.695, 9.616], [4.918, 3.503, 9.558], [1.232, 7.23, 9.864], [3.003, 5.303, 5.292], [2.064, 6.485, 7.456], [9.752, 0.156, 11.841], [7.48, 3.95, 12.704], [3.932, 1.29, 10.847], [6.071, 6.485, 12.738], [3.913, 1.186, 6.565], [8.512, 7.975, 11.477], [6.506, 3.822, 9.641], [6.302, 1.434, 12.884], [0.835, 4.725, 16.212], [9.46, 9.825, 6.347], [6.735, 5.17, 10.539], [7.665, 1.368, 8.178], [1.809, 9.397, 6.088], [8.093, 7.91, 9.913], [6.841, 5.403, 7.07], [6.835, 9.361, 8.097], [9.726, 8.989, 11.782], [0.92, 2.467, 9.968], [6.793, 7.977, 8.952], [0.389, 10.054, 5.563], [3.007, 0.001, 5.855], [7.414, 2.355, 12.157], [3.948, 2.685, 5.846], [3.498, 4.187, 9.166], [1.074, 7.456, 8.291], [0.328, 6.162, 5.526], [9.141, 1.09, 8.853], [9.542, 6.713, 6.404], [2.827, 3.32, 12.686], [3.537, 4.511, 7.619], [6.679, 4.273, 15.965], [8.672, 1.256, 12.57], [2.113, 3.406, 9.44], [3.166, 1.264, 8.01], [1.465, 8.93, 7.651], [0.527, 3.032, 11.448], [4.879, 9.108, 12.186], [2.218, 7.992, 5.326], [0.571, 0.371, 12.815], [8.044, 5.042, 15.971], [8.254, 5.712, 6.29], [1.505, 0.951, 9.968], [6.946, 0.243, 7.227], [1.339, 4.002, 12.475], [9.764, 8.882, 23.27], [2.76, 2.384, 21.701], [8.009, 4.788, 23.697], [8.013, 0.974, 22.182], [9.758, 2.387, 21.698], [4.511, 0.974, 22.185], [0.423, 5.188, 18.314], [6.002, 9.086, 17.921], [2.761, 7.632, 21.685], [1.012, 10.026, 23.702], [6.509, 6.541, 17.977], [8.015, 10.031, 23.703], [9.762, 5.105, 21.882], [6.263, 8.883, 23.274], [6.261, 10.359, 21.893], [1.014, 6.22, 22.165], [7.905, 1.442, 20.011], [8.091, 6.657, 20.08], [4.509, 10.03, 23.708], [7.258, 1.183, 15.8], [9.767, 7.633, 21.682], [2.763, 3.638, 23.283], [6.262, 3.641, 23.278], [8.01, 2.345, 23.654], [2.765, 2.239, 19.447], [9.76, 3.639, 23.28], [9.764, 10.359, 21.886], [4.658, 3.159, 14.036], [2.897, 10.421, 16.433], [4.825, 5.28, 18.119], [4.514, 2.343, 23.658], [1.12, 3.414, 18.906], [7.617, 0.202, 17.652], [1.012, 0.973, 22.18], [9.891, 2.084, 19.498], [10.128, 7.163, 17.814], [1.012, 7.584, 23.641], [9.786, 8.006, 19.626], [1.012, 4.782, 23.698], [6.539, 7.83, 19.532], [0.859, 6.304, 19.99], [4.502, 6.825, 16.397], [6.262, 5.106, 21.877], [8.015, 7.59, 23.636], [6.257, 2.385, 21.698], [2.764, 5.103, 21.884], [2.536, 7.7, 19.274], [8.013, 6.223, 22.163], [4.524, 6.833, 19.739], [4.514, 4.787, 23.699], [9.21, 4.052, 19.448], [2.762, 8.881, 23.273], [8.175, 9.161, 19.236], [6.303, 7.807, 16.397], [1.008, 2.34, 23.655], [4.33, 3.708, 19.396], [2.436, 6.0, 18.017], [1.426, 10.483, 15.062], [6.264, 7.636, 21.684], [1.351, 7.277, 15.38], [1.083, 1.171, 20.097], [1.019, 8.898, 19.696], [9.39, 1.093, 17.886], [2.871, 1.405, 17.65], [4.516, 7.589, 23.636], [4.253, 0.633, 15.144], [6.024, 2.416, 19.653], [2.762, 10.357, 21.889], [8.738, 4.922, 17.481], [4.454, 1.179, 20.112], [4.513, 6.222, 22.163], [2.721, 5.968, 15.871], [7.637, 10.359, 14.352], [0.443, 10.362, 14.138], [8.165, 4.418, 18.647], [3.28, 5.17, 14.122], [4.03, 4.195, 16.716], [1.445, 5.493, 11.833], [9.762, 9.728, 14.455], [3.641, 3.964, 13.686], [5.441, 2.521, 16.002], [4.201, 1.325, 12.962], [6.05, 1.508, 17.92], [7.378, 8.739, 12.393], [5.982, 8.631, 14.48], [7.995, 6.646, 15.608], [2.953, 8.884, 17.723], [7.989, 9.182, 16.256], [9.882, 7.912, 15.826], [0.089, 4.394, 15.098], [9.234, 4.433, 15.05], [6.842, 4.168, 18.848]]}, "structure_after_r2SCAN": {"cell_angstrom": [10.5, 10.5, 29.0], "elements": "O O Si O Si O Si O O O O Si O Si O O Si O O O O O O Si O O O O Si O O O Si Si Si O O Si O O Si O Si O O Si Si O O Si O Si Si O Si Si O O O O O O O O O O O Si O O Si Si Hf O O Hf O Hf Hf O O O O O O Hf O Hf O O O O O Hf Hf O Hf Hf O O Hf Hf O O Hf Hf Hf O O Hf O Hf O O O O O O Hf Hf O O O Hf O Hf O O O O O O O O O O O O Hf O O O Hf Hf Lu B B O O O O B Lu Lu O O O O O O Lu B O O", "tags": "11100011000100101010111111001111011110100100110001010000101110011011010122222211221222221121222212211121121121211122221212121121112111112112112111111111111111111111", "positions_angstrom": [[7.232, 2.744, 10.493], [3.271, 5.609, 10.008], [2.217, 6.509, 10.823], [10.055, 2.446, 9.088], [4.059, 4.326, 6.138], [10.076, 6.903, 7.93], [6.017, 8.347, 12.859], [0.513, 4.134, 13.894], [9.13, 8.247, 6.052], [6.52, 6.773, 7.893], [8.006, 0.011, 5.984], [4.219, 8.638, 10.691], [5.602, 4.932, 6.073], [1.937, 6.441, 5.831], [3.174, 7.638, 11.436], [5.473, 0.71, 6.721], [7.241, 5.626, 12.034], [7.048, 4.171, 8.125], [8.596, 6.567, 11.995], [9.766, 10.467, 7.837], [9.193, 0.441, 10.32], [5.465, 7.969, 9.9], [3.453, 9.635, 9.685], [3.081, 0.733, 9.609], [4.902, 3.637, 9.619], [1.203, 7.327, 9.865], [3.003, 5.303, 5.292], [2.064, 6.485, 7.456], [9.729, 0.244, 11.829], [7.569, 4.118, 12.637], [3.903, 1.39, 10.808], [6.127, 6.7, 12.703], [3.913, 1.186, 6.565], [8.564, 8.098, 11.421], [6.492, 3.944, 9.651], [6.278, 1.681, 12.828], [0.81, 5.124, 16.078], [9.46, 9.825, 6.347], [6.741, 5.313, 10.516], [7.665, 1.368, 8.178], [1.809, 9.397, 6.088], [8.124, 7.962, 9.867], [6.841, 5.403, 7.07], [6.835, 9.361, 8.097], [9.803, 9.071, 11.767], [0.91, 2.511, 9.965], [6.793, 7.977, 8.952], [0.389, 10.054, 5.563], [3.007, 0.001, 5.855], [7.441, 2.539, 12.104], [3.948, 2.685, 5.846], [3.467, 4.253, 9.181], [1.074, 7.456, 8.291], [0.328, 6.162, 5.526], [9.141, 1.09, 8.853], [9.542, 6.713, 6.404], [2.7, 3.526, 12.637], [3.537, 4.511, 7.619], [6.792, 4.627, 15.396], [8.669, 1.426, 12.504], [2.098, 3.438, 9.42], [3.166, 1.264, 8.01], [1.465, 8.93, 7.651], [0.448, 3.131, 11.404], [4.892, 9.234, 12.056], [2.218, 7.992, 5.326], [0.595, 0.578, 12.694], [7.957, 5.631, 15.643], [8.254, 5.712, 6.29], [1.49, 0.993, 9.976], [6.946, 0.243, 7.227], [1.183, 4.137, 12.442], [9.518, 9.527, 23.098], [2.514, 3.029, 21.53], [7.763, 5.433, 23.525], [7.767, 1.619, 22.01], [9.512, 3.032, 21.527], [4.265, 1.619, 22.013], [0.274, 5.754, 18.105], [5.794, 9.684, 17.769], [2.515, 8.277, 21.513], [0.766, 10.671, 23.53], [6.195, 7.105, 17.847], [7.769, 10.676, 23.531], [9.516, 5.75, 21.71], [6.017, 9.528, 23.102], [6.015, 11.004, 21.721], [0.768, 6.865, 21.993], [7.675, 2.059, 19.85], [7.844, 7.264, 19.9], [4.263, 10.675, 23.536], [7.153, 1.646, 15.652], [9.521, 8.278, 21.51], [2.517, 4.283, 23.111], [6.016, 4.286, 23.106], [7.764, 2.99, 23.482], [2.526, 2.805, 19.304], [9.514, 4.284, 23.109], [9.518, 11.004, 21.715], [4.644, 3.586, 13.804], [2.79, 10.963, 16.365], [4.522, 5.857, 18.061], [4.268, 2.988, 23.486], [0.913, 4.021, 18.794], [7.456, 0.756, 17.517], [0.766, 1.618, 22.009], [9.661, 2.719, 19.345], [9.945, 7.694, 17.626], [0.766, 8.229, 23.469], [9.555, 8.569, 19.443], [0.766, 5.427, 23.527], [6.297, 8.435, 19.383], [0.66, 6.887, 19.79], [4.289, 7.473, 16.073], [6.016, 5.751, 21.705], [7.769, 8.235, 23.464], [6.011, 3.03, 21.526], [2.518, 5.748, 21.713], [2.303, 8.28, 19.173], [7.767, 6.868, 21.991], [4.284, 7.456, 19.66], [4.268, 5.432, 23.527], [8.978, 4.68, 19.198], [2.516, 9.526, 23.101], [7.965, 9.752, 19.095], [6.08, 8.37, 16.27], [0.762, 2.984, 23.483], [4.103, 4.304, 19.278], [2.34, 6.529, 17.842], [1.341, 10.884, 14.991], [6.018, 8.28, 21.512], [1.182, 7.685, 15.175], [0.84, 1.774, 19.928], [0.772, 9.476, 19.533], [9.197, 1.716, 17.743], [2.636, 1.996, 17.503], [4.27, 8.234, 23.464], [4.172, 1.107, 15.07], [5.814, 3.0, 19.462], [2.516, 11.002, 21.717], [8.558, 5.441, 17.175], [4.234, 1.786, 19.936], [4.267, 6.866, 21.992], [2.618, 6.471, 15.653], [7.55, 10.758, 14.255], [0.41, 10.699, 14.037], [7.951, 4.97, 18.339], [3.099, 5.479, 13.961], [4.082, 4.772, 16.529], [1.299, 5.626, 11.808], [9.69, 10.113, 14.31], [3.535, 4.294, 13.534], [5.435, 3.072, 15.812], [4.159, 1.642, 12.909], [5.87, 2.054, 17.753], [7.423, 8.931, 12.263], [5.97, 9.057, 14.3], [7.683, 7.222, 15.442], [2.805, 9.443, 17.651], [7.884, 9.677, 16.185], [9.681, 8.298, 15.608], [0.069, 4.908, 14.938], [9.342, 5.507, 14.755], [6.631, 4.695, 18.52]]}, "run_times": ["melt and quench of 2 cells with the learned potential PET-MAD, 64 runs (164 atoms): 3,859 to 5,714 s each on 4 vCPUs (AMD EPYC, Intel Xeon).", "r²SCAN relaxation, 127 runs (164 atoms): 118 to 786 s each on 16 vCPUs (AMD EPYC, Intel Xeon).", "HSE06 single point, 4 runs (164 atoms): 453 to 815 s each on 16 vCPUs (AMD EPYC, Intel Xeon)."]}